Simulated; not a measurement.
{"formula": "HfTi3Rh6", "space_group": "P2_1/m", "property": "electric field gradients and quadrupole couplings", "method": {"name": "r²SCAN", "program": "dft", "known_error": "In our tests on 74 crystals, 83 quadrupole couplings of various elements lay typically 10% from the measured ones, and within 25% four times in five, though small ones can be far off."}, "notes": ["The gradients are for atoms at rest. Vzz is the tensor's principal value of largest size. A coupling is the size of eQVzz/h, for the isotope's tabulated quadrupole moment Q (Stone, IAEA, INDC(NDS)-0833, 2021). A site's number counts its element's sites in the structure's order.", "Spin–orbit coupling is left out, which can move the gradients at and beside Hf. In our tests it moved some heavy elements' by next to nothing, and Bi's in Bi₂Se₃ by over half."], "caution": "Some of these results are doubtful; see the notes after them.", "values": {"sites": {"Hf": {"Vzz_1e21_V_per_m2": -5.6, "asymmetry": 0.01, "isotope": "177Hf", "quadrupole_coupling_size_MHz": 456, "highest_NQR_line_MHz": 97.8}, "Ti1": {"Vzz_1e21_V_per_m2": -0.31, "asymmetry": 0.68, "Vzz_axis": "along b", "isotope": "49Ti", "quadrupole_coupling_size_MHz": 1.86, "highest_NQR_line_MHz": 0.379}, "Ti2": {"Vzz_1e21_V_per_m2": -1.28, "asymmetry": 0.39, "Vzz_axis": "along b", "isotope": "49Ti", "quadrupole_coupling_size_MHz": 7.67, "highest_NQR_line_MHz": 1.62}, "Ti3": {"Vzz_1e21_V_per_m2": -0.8, "asymmetry": 0.48, "Vzz_axis": "at 34° to its shortest bond (to Rh)", "isotope": "49Ti", "quadrupole_coupling_size_MHz": 4.81, "highest_NQR_line_MHz": 1.01}, "Rh1": {"Vzz_1e21_V_per_m2": -4.32, "asymmetry": 0.14}, "Rh2": {"Vzz_1e21_V_per_m2": 4.06, "asymmetry": 0.32}, "Rh3": {"Vzz_1e21_V_per_m2": -5.89, "asymmetry": 0.6}, "Rh4": {"Vzz_1e21_V_per_m2": -5.1, "asymmetry": 0.67}, "Rh5": {"Vzz_1e21_V_per_m2": -7.06, "asymmetry": 0.97}, "Rh6": {"Vzz_1e21_V_per_m2": 12.1, "asymmetry": 0.13}}}, "structure": {"cell": {"a": 8.12, "b": 4.082, "c": 9.063, "beta": 96.53}, "sites": [["Hf", "2e", 0.0607, 0.25, 0.3787], ["Ti", "2e", 0.2448, 0.25, 0.0467], ["Ti", "2e", 0.4395, 0.25, 0.6044], ["Ti", "2e", 0.6622, 0.25, 0.1769], ["Rh", "2e", 0.1687, 0.25, 0.7236], ["Rh", "2e", 0.3885, 0.25, 0.3178], ["Rh", "2e", 0.5275, 0.25, 0.8941], ["Rh", "2e", 0.736, 0.25, 0.4843], ["Rh", "2e", 0.8403, 0.25, 0.7912], ["Rh", "2e", 0.9356, 0.25, 0.0863]], "relaxed_in": "r²SCAN", "starting_structure": "a calculated one from the Alexandria database"}, "ground_state": {"method": "r²SCAN", "program": "dft", "energy_above_hull_meV_per_atom": 29, "magnetic_order": "none"}, "notes_on_the_results": {"notes": ["At Hf, Rh1, Rh2, Rh3, Rh4, Rh5 and Rh6, a coarser mesh of k-points may change the gradient by up to a quarter, or by 0.04 × 10²¹ V/m² where it is small.", "Where the asymmetry is near 1, Vzz's sign and axis say little."]}, "run_times": {"this_property": ["r²SCAN single point with electric field gradients, 2 runs (20 atoms): 50 s (288 k-points) and 93 s (616 k-points) on 16 vCPUs (Intel Xeon)."]}}